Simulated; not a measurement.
{"title": "Selective deposition: a molecule's loss from a full layer of SiMe₃(NMe₂) [(dimethylamino)trimethylsilane] on methylated amorphous SiO₂ (a model of SiOCH), with 2.8 Si–CH₃ and 1.4 OH per nm², by H₂O [water]", "notation": "A star marks what is bound to the surface. Where an atom or a bond is called the face's, it may be the layer's.", "scope": "Only a few sorts of loss were searched, and “the by-product” is whatever leaves the layer. No other isomer of what leaves was searched.", "series": [{"series": "Selective deposition: a molecule's loss from a layer of SiMe₃(NMe₂) [(dimethylamino)trimethylsilane] on each surface, by H₂O [water]", "what_changes": "the surface"}, {"series": "Selective deposition: a molecule's loss from a layer of each inhibitor on methylated amorphous SiO₂ (a model of SiOCH), with 2.8 Si–CH₃ and 1.4 OH per nm², by H₂O [water]", "what_changes": "the inhibitor"}, {"series": "Selective deposition: a molecule's loss from a layer of SiMe₃(NMe₂) [(dimethylamino)trimethylsilane] on methylated amorphous SiO₂ (a model of SiOCH), with 2.8 Si–CH₃ and 1.4 OH per nm², by each co-reactant", "what_changes": "the co-reactant"}], "method": {"slab": "The slab was cut from a glass that the learned potential PET-MAD-S 1.6 quenched from the melt, and that r²SCAN+rVV10 relaxed to zero stress. Its lower part is held, and the cut bonds there are capped with H or OH. That potential chose which silanols to condense, and CH₃ then took the place of four of the six OH that were left. One OH lies in the open, and the other is sheltered, on a Si that also bears a CH₃. r²SCAN+rVV10 relaxed that, and found none of a learned potential's annealed forms lower. It carries a layer of SiC₃H₉ from SiMe₃(NMe₂), held by Si–O bonds, in place of some of the face's H (SiMe₃(NMe₂) + H* → SiC₃H₉* + C₂H₇N), with 1 in the cell, or 0.7 per nm². Learned potentials proposed that packing, and it's full by our own criterion. For each sort of loss up to three molecules were tried, from the half that the potential finds better held (or the nearest pairs, for a disulfide), and the easiest is given. A weaker one may go sooner, and the last ones later. For this record DFT relaxed all but the 34 held atoms of the slab's 121 (Si₃₀C₇H₂₈O₅₆), in a periodic cell of 12.05 by 12.04 Å at 91° (1.45 nm²) that is 30 Å high.", "dft": "Plane-wave PAW DFT, with a cutoff of 540 eV (around which the plane waves fade out), the Γ point alone, Gaussian smearing of 0.01 eV and a dipole correction. Each gas is one molecule in a box, at the same cutoff. Structures were converged on r²SCAN+rVV10's own forces, to 0.03 eV/Å unless a doubt says otherwise, by our optimiser, in which a learned potential only chooses the next point. Each energy is then a single point with a search for lower electronic states, magnetic ones included. The values in HSE06-D3(BJ), optB88-vdW, rev-vdW-DF2 and ωB97M-V are such single points on r²SCAN+rVV10's structures, and not those methods' own minima or saddles.", "search_for_poses": "The bound state is the lowest unreacted one that the searches for reactions met, so only places near the reacting sites were tried.", "search_for_reactions": "The sorts of reaction were chosen by rule, from the molecule's groups and the face's sites. Each was searched with the potential PET-MAD (PET-MAD-S 1.6, learned from r²SCAN without spin), with D3(BJ) added, from many docked starts at a few sites of each kind, by climbing from half-made bonds and by driving them. DFT followed the likeliest paths of the likeliest sorts, going by their tops and by how firmly their products are held. A product is its own path's, and a lower one may lie at another site. A saddle has a negative curvature in DFT, and was followed down on both sides. No barrier was searched for between the gas, the bound state and a path's own start. A lower path, or another reaction altogether, may exist.", "warnings": "The optimiser's points go through the program's interface for dynamics, which can warn of a trajectory's energy whenever the search jumps to an unrelated structure. A real change of electronic state at a given structure shows against its single point, and is then listed as a doubt.", "states": "All of these are r²SCAN+rVV10's, unless a key names another method. An atom's number is its place in the cell, and a bonded neighbour is any atom within about 1.3 times the sum of the covalent radii, which at a saddle can be a mere contact. Energies count from the surface before the step, with any arriving gas far away. An imaginary wavenumber is from DFT's curvature along a direction that the optimiser's model gave, so its size is a lower limit. A slab's gap and edges are those of the whole thin slab at its k-points, surface states and underside included, so they aren't the material's own. Where a molecule has no bound empty level, its LUMO is a state of its box. The dipole is the whole cell's, and is positive where its positive end is on top. Lists of vibrations hold the other atoms still, and so can give a smaller imaginary one. Positions are those of the molecule and the atoms that hold it, with the vacuum along +z."}, "known_errors": ["This method's transition states missed our check against measurements: r²SCAN+rVV10 put 18 of 19, mostly of small molecules on silicon and metals, lower against the gas than experiments do, and was off by 0.38 eV on average (76% of their mean size, or 3.7 decades in a rate at 250 °C), and rev-vdW-DF2 by 0.30 eV (59%). A second check judged r²SCAN+rVV10's mean errors by pass marks that we fixed beforehand. Its measurements are mostly of small molecules, and its desorptions mostly of weakly bound ones, near 200 K. The 55 free-energy barriers to desorption from metals were 22% off, mostly too high, which passes, but is no better than guessing one value for all (rev-vdW-DF2 was 30% off, mostly too low, and misses). Without Au and Ag r²SCAN+rVV10's error is 32%, which would miss. The 31 on bare oxides and graphite were 18% off, which passes (rev-vdW-DF2 was 29% off, and misses). The 20 prefactors of desorption were 1.5 decades off, mostly too high, which only just passes, but is no better than guessing one value for all. The 16 free-energy barriers to a first reaction on metals were 26% off, mostly too low, which misses (rev-vdW-DF2 was 26% off, mostly too low, and misses). The 14 free-energy barriers to a layer's decomposition on metals were 51% off, mostly too high, which misses, and is no better than guessing one value for all (rev-vdW-DF2 was 50% off, and misses). The worst was four times too high, in a perfect layer that left its fragments no free site, and 3 more layers gave no value. The 10 chances that a precursor reacts at a collision were 4.2 decades off, too high in 8, which misses, and is no better than guessing one value for all (rev-vdW-DF2 was 4.0 decades off, too high in 8, and misses). About half of those references are our estimates from the dose that saturates a face, whereas the calculation is for its best site. The 12 chances that H₂ or CH₄ reacts at a collision with a metal were 1.6 decades off, too high in 12, which passes (rev-vdW-DF2 was 1.0 decades off, too high in 10, and passes). The 43 full layers' densities were 27% off, which misses. On metals the outcome was right for 42 of 43 molecules that react on heating, and 18 of 27 that leave whole, which misses. Another 5 of its slowest cases hadn't ended. No rate was checked for a precursor of Mo, Ru or Hf, on a native oxide, or for any precursor on a layer.", "Outside the rates, energies are electronic ones, extrapolated to no smearing, with no zero-point, thermal or entropy terms and no spin–orbit coupling. They hold for this slab and coverage, and the slab's size wasn't varied for this case.", "The layer is one small, perfect patch, and its neighbours' rearranging adds noise to every energy. A molecule beside a gap, a step or an earlier loss may go much sooner. One that has made further bonds to the face or to its neighbours, which this layer leaves out, may go much later.", "These are calculated steps on ideal slabs, and no forecast of whether or where a film grows, even where the methods agree. A rule that we built on such steps called 22 of 50 published cases of selective deposition rightly (44%), where always saying “no selectivity” gets 25.", "The SiOCH slab may not be in its lowest form. "], "doubts": ["This is one patch of 1.5 nm² of one glass, whose sites differ from each other and from other patches'. It has strained small rings, and hollows about 5 Å deep. Its methyls are all on top, where a real low-k film also has them inside, and often pores."], "binding": {"value": {"quantity": "adsorption energy, which is negative where it binds. With its sign turned it's the barrier to desorption, if none lies in the way of adsorption", "eV": {"r²SCAN+rVV10": -0.35, "HSE06-D3(BJ)": -0.3, "optB88-vdW": -0.35, "rev-vdW-DF2": -0.29, "ωB97M-V": -0.32}, "agreement": "The slab's 5 methods with dispersion agree on the sign, and span 0.06 eV, or 17% of r²SCAN+rVV10's value."}, "held_by": "1 hydrogen bond between its H and the face's O", "shortest_distances_Å": {"its H to the face's O": 2.17}, "states": {"the surface alone": {"bonded_neighbours_Å": {"O70": "Si79 1.62, Si72 1.64", "O80": "Si75 1.62, Si79 1.65"}, "bader_charges_e": {"O70": -1.68, "O80": -1.68}, "gap_eV": {"r²SCAN+rVV10": 5.8, "HSE06-D3(BJ)": 6.67}, "band_edges_from_the_vacuum_eV": {"r²SCAN+rVV10": {"highest_filled": -7.05, "lowest_empty": -1.25}, "HSE06-D3(BJ)": {"highest_filled": -7.72, "lowest_empty": -1.04}}, "dipole_e_Å": 0.0}, "the free molecule": {"bonded_neighbours_Å": {"O122": "H123 0.96, H124 0.96", "H123": "O122 0.96", "H124": "O122 0.96"}, "bader_charges_e": {"O122": -1.13, "H123": 0.57, "H124": 0.57}, "homo_lumo_gap_eV": {"r²SCAN+rVV10": 7.22, "HSE06-D3(BJ)": 7.97}}, "the bound molecule": {"bonded_neighbours_Å": {"O70": "Si79 1.63, Si72 1.65", "O80": "Si75 1.62, Si79 1.66", "O122": "H123 0.96, H124 0.96", "H123": "O122 0.96", "H124": "O122 0.96"}, "bader_charges_e": {"O70": -1.68, "O80": -1.68, "O122": -1.17, "H123": 0.57, "H124": 0.58, "sum over the atoms from the gas": -0.02}, "gap_eV": {"r²SCAN+rVV10": 5.59, "HSE06-D3(BJ)": 6.53}, "dipole_e_Å": -0.21}}, "vibrations": {"method": "r²SCAN+rVV10, harmonic, with imaginary wavenumbers written as negative", "moving_atoms": "H2O2", "zero_point_energy_less_the_reactants_eV": 0.06, "wavenumbers_per_cm": [3849, 3772, 1654, 863, 588, 414, 342, 261, 201, 120, 90, 49]}, "positions_Å": "O70 9.89 -5.20 14.95; Si72 8.68 -6.26 14.57; Si75 13.37 -3.56 14.33; Si79 11.48 -5.55 14.93; O80 12.29 -4.17 15.37; O122 10.11 -2.64 16.79; H123 9.59 -3.17 16.18; H124 11.01 -2.90 16.59"}, "reactions": [{"sort": "the group's removal with the co-reactant", "equation": "C₃H₉Si* + H₂O → C₃H₁₀OSi + H*", "reacting_bonds": {"where_the_path's_search_began": "with its hydrogen going to an O atom bonded to two Si, for the first molecule that was tried", "bonds_to_form": ["Si109–O122", "H123–O106"], "bonds_to_break": ["O122–H123", "Si109–O106"]}, "outcome": "One saddle was found on the path.", "values": [{"quantity": "barrier, from the bound molecule to the highest saddle", "eV": {"r²SCAN+rVV10": 1.44, "HSE06-D3(BJ)": 1.51, "optB88-vdW": 1.39, "rev-vdW-DF2": 1.35, "ωB97M-V": 1.47}, "agreement": "The slab's 5 methods with dispersion span 0.16 eV, or 11% of r²SCAN+rVV10's value."}, {"quantity": "energy of the highest saddle, from the reactants apart", "eV": {"r²SCAN+rVV10": 1.09, "HSE06-D3(BJ)": 1.21, "optB88-vdW": 1.05, "rev-vdW-DF2": 1.06, "ωB97M-V": 1.15}, "agreement": "The slab's 5 methods with dispersion agree on the sign, and span 0.16 eV, or 15% of r²SCAN+rVV10's value."}, {"quantity": "reaction energy with all the products on the surface, from the reactants apart", "eV": {"r²SCAN+rVV10": -0.43, "HSE06-D3(BJ)": -0.37, "optB88-vdW": -0.46, "rev-vdW-DF2": -0.41, "ωB97M-V": -0.38}, "agreement": "The slab's 5 methods with dispersion agree on the sign, and span 0.09 eV, or 21% of r²SCAN+rVV10's value."}, {"quantity": "reaction energy with the by-product in the gas, from the reactants apart", "eV": {"r²SCAN+rVV10": 0.47, "HSE06-D3(BJ)": 0.63, "optB88-vdW": 0.61, "rev-vdW-DF2": 0.47, "ωB97M-V": 0.54}, "agreement": "The slab's 5 methods with dispersion agree on the sign, and span 0.16 eV, or 34% of r²SCAN+rVV10's value."}, {"quantity": "desorption energy of the by-product, which includes the surface's relaxation afterwards, with no barrier searched for", "eV": {"r²SCAN+rVV10": 0.9, "HSE06-D3(BJ)": 1.0, "optB88-vdW": 1.08, "rev-vdW-DF2": 0.88, "ωB97M-V": 0.92}, "agreement": "The slab's 5 methods with dispersion agree on the sign, and span 0.20 eV, or 22% of r²SCAN+rVV10's value."}], "states": [{"state": "the path's start", "is": "a minimum", "energy_eV": -0.35, "lengths_Å": {"Si109–O122": 4.27, "H123–O106": 4.35, "O122–H123": 0.96, "Si109–O106": 1.65}, "bonded_neighbours_Å": {"O106": "Si71 1.59, Si109 1.65", "Si109": "O106 1.65, C110 1.86, C118 1.86, C114 1.86", "O122": "H123 0.96, H124 0.96", "H123": "O122 0.96"}, "bader_charges_e": {"O106": -1.7, "Si109": 3.06, "O122": -1.17, "H123": 0.57, "sum over the atoms from the gas": -0.02}, "gap_eV": {"r²SCAN+rVV10": 5.59, "HSE06-D3(BJ)": 6.53}, "dipole_e_Å": -0.21}, {"state": "the saddle", "is": "a saddle", "energy_eV": 1.09, "lengths_Å": {"Si109–O122": 1.88, "H123–O106": 1.6, "O122–H123": 1.01, "Si109–O106": 2.08}, "angles_deg": {"H123–O122–Si109": 94, "O106–Si109–O122": 71, "O122–H123–O106": 123, "Si109–O106–H123": 72}, "imaginary_wavenumber_per_cm": 228, "bonded_neighbours_Å": {"O106": "Si71 1.57, Si109 2.08", "Si109": "C118 1.86, C114 1.86, C110 1.90, O122 1.88, O106 2.08", "O122": "H124 0.98, H123 1.01, Si109 1.88", "H123": "O122 1.01"}, "bader_charges_e": {"O106": -1.62, "Si109": 3.02, "O122": -1.35, "H123": 0.66}, "gap_eV": {"r²SCAN+rVV10": 5.06, "HSE06-D3(BJ)": 5.9}, "dipole_e_Å": -0.13}, {"state": "the path's end", "is": "a minimum", "energy_eV": -0.43, "lengths_Å": {"Si109–O122": 1.68, "H123–O106": 0.98, "O122–H123": 1.71, "Si109–O106": 3.65}, "bonded_neighbours_Å": {"O106": "H123 0.98, Si71 1.60", "Si109": "O122 1.68, C118 1.86, C110 1.86, C114 1.86", "O122": "H124 0.96, Si109 1.68", "H123": "O106 0.98"}, "bader_charges_e": {"O106": -1.5, "Si109": 3.04, "O122": -1.45, "H123": 0.66}, "gap_eV": {"r²SCAN+rVV10": 5.62, "HSE06-D3(BJ)": 6.52}, "dipole_e_Å": -0.1}, {"state": "the surface after the step", "is": "a minimum", "lengths_Å": {"H123–O106": 0.96}, "bonded_neighbours_Å": {"O106": "H123 0.96, Si71 1.62", "H123": "O106 0.96"}, "bader_charges_e": {"O106": -1.43, "H123": 0.61}, "gap_eV": {"r²SCAN+rVV10": 6.29, "HSE06-D3(BJ)": 7.32}, "band_edges_from_the_vacuum_eV": {"r²SCAN+rVV10": {"highest_filled": -7.73, "lowest_empty": -1.44}, "HSE06-D3(BJ)": {"highest_filled": -8.57, "lowest_empty": -1.24}}, "dipole_e_Å": -0.14}, {"state": "the leaving gas", "is": "a molecule of SiC₃H₁₀O", "lengths_Å": {"Si109–O122": 1.66}, "bonded_neighbours_Å": {"Si109": "O122 1.66, C118 1.86, C110 1.87, C114 1.87", "O122": "H124 0.96, Si109 1.66"}, "bader_charges_e": {"Si109": 3.05, "O122": -1.43}, "homo_lumo_gap_eV": {"r²SCAN+rVV10": 6.59, "HSE06-D3(BJ)": 6.97}}], "vibrations_at_its_top": {"method": "r²SCAN+rVV10, harmonic, with imaginary wavenumbers written as negative", "moving_atoms": "C3H11O3Si", "zero_point_energy_less_the_reactants_eV": 0.1, "wavenumbers_per_cm": [3565, 3142, 3127, 3097, 3088, 3085, 3071, 3039, 3023, 3020, 2996, 1470, 1465, 1458, 1448, 1446, 1444, 1437, 1276, 1268, 1265, 977, 900, 881, 871, 856, 820, 814, 751, 731, 705, 676, 654, 625, 551, 547, 444, 389, 355, 333, 291, 271, 233, 227, 207, 184, 168, 145, 124, 108, 81, 42, 40, -216]}, "positions_Å": {"the saddle": "Si71 10.38 0.67 14.54; O106 11.28 0.70 15.83; Si109 13.04 1.05 16.89; C110 14.68 0.71 17.78; H111 15.11 1.65 18.14; H112 14.55 0.06 18.65; H113 15.43 0.26 17.13; C114 13.64 2.15 15.50; H115 14.24 2.95 15.94; H116 12.86 2.58 14.88; H117 14.33 1.59 14.86; C118 11.95 1.72 18.24; H119 11.44 0.89 18.74; H120 11.17 2.38 17.84; H121 12.53 2.25 18.99; O122 12.85 -0.79 16.61; H123 12.02 -0.70 16.05; H124 13.56 -1.30 16.18", "the surface after the step": "Si71 10.31 0.69 14.50; O106 11.12 0.87 15.89; H123 11.96 0.42 16.00"}}], "rates": {"about": "Rates are by transition-state theory, from each named method's energies on r²SCAN+rVV10's structures, with a value for each temperature. The spread is the range of the methods' logarithms. rev-vdW-DF2 and optB88-vdW are close kin, so their agreement shows little. Gases are ideal, with their translation, rigid rotation, symmetry number and spin. Calculated vibrations are r²SCAN+rVV10's harmonic ones, of the whole molecule and of the surface's light atoms that it engages. A small imaginary one counts as real, and any under 50 cm⁻¹ is raised to that. Every site is taken to cover 0.2 nm², to match the calculated one, to ignore its neighbours and to trap each molecule that strikes it while it's empty. Desorption follows from that by detailed balance. “At once” marks a constant over kT/h, about 10¹³ s⁻¹, where this theory fails and no spread is given. A reaction's rate is how fast an unreacted site is converted for good, if that were its only reaction. A layer's group that leaves as a molecule counts as lost only once it's in the gas. The rate includes the wait for a molecule, so it can't exceed the collisions, and methods that all reach that limit may still differ on the barrier. Tunnelling, other conformers and a weakly bound molecule's free gliding are left out, so the spread isn't the whole error. These are single steps on an ideal face, and not rates of growth.", "celsius": [150, 250, 350, 450], "gas_pressure_Pa": 10, "log10_collisions_with_a_site_per_second": [4.8, 4.7, 4.7, 4.7], "the_whole_molecule": {"vibrations": "calculated", "entropy_of_adsorption_J_per_mol_K_at_250_C_and_1_bar": -113, "desorption": {"log10_prefactor_per_second_at_250_C": 14.4, "arrhenius_activation_energy_eV_at_250_C": {"r²SCAN+rVV10": 0.23, "rev-vdW-DF2": 0.17, "optB88-vdW": 0.23, "HSE06-D3(BJ)": 0.19, "ωB97M-V": 0.2}, "log10_rate_constant_per_second": {"r²SCAN+rVV10": [11.6, 12.2, 12.5, 12.7], "rev-vdW-DF2": [12.4, 12.8, 13.0, 13.2], "optB88-vdW": [11.6, 12.2, 12.5, 12.8], "HSE06-D3(BJ)": [12.2, 12.6, 12.9, 13.1], "ωB97M-V": [12.0, 12.4, 12.7, 12.9], "spread": [0.8, 0.6, 0.5, 0.5]}}, "log10_share_of_sites_taken_if_it_did_not_react": {"r²SCAN+rVV10": [-6.8, -7.4, -7.8, -8.1], "rev-vdW-DF2": [-7.6, -8.0, -8.3, -8.5], "optB88-vdW": [-6.9, -7.5, -7.8, -8.1], "HSE06-D3(BJ)": [-7.4, -7.9, -8.2, -8.4], "ωB97M-V": [-7.2, -7.7, -8.1, -8.3], "spread": [0.8, 0.6, 0.5, 0.4]}}, "reactions": [{"equation": "C₃H₉Si* + H₂O → C₃H₁₀OSi + H*", "vibrations": "calculated", "over_its_transition_state_from_the_bound_molecule": {"log10_prefactor_per_second_at_250_C": 9.8, "arrhenius_activation_energy_eV_at_250_C": {"r²SCAN+rVV10": 1.4, "rev-vdW-DF2": 1.31, "optB88-vdW": 1.35, "HSE06-D3(BJ)": 1.48, "ωB97M-V": 1.43}, "log10_rate_constant_per_second": {"r²SCAN+rVV10": [-6.9, -3.7, -1.6, 0.0], "rev-vdW-DF2": [-5.9, -2.9, -0.9, 0.6], "optB88-vdW": [-6.4, -3.3, -1.2, 0.3], "HSE06-D3(BJ)": [-7.8, -4.5, -2.2, -0.5], "ωB97M-V": [-7.3, -4.0, -1.8, -0.2], "spread": [1.9, 1.6, 1.3, 1.1]}}, "log10_reverse_rate_constant_per_second": {"r²SCAN+rVV10": [-6.6, -3.1, -0.8, 0.9], "rev-vdW-DF2": [-6.0, -2.7, -0.4, 1.2], "optB88-vdW": [-6.5, -3.1, -0.7, 0.9], "HSE06-D3(BJ)": [-7.3, -3.7, -1.3, 0.4], "ωB97M-V": [-6.7, -3.2, -0.9, 0.8], "spread": [1.3, 1.0, 0.9, 0.8]}, "desorption_of_its_by_product": {"log10_prefactor_per_second_at_250_C": 17.6, "arrhenius_activation_energy_eV_at_250_C": {"r²SCAN+rVV10": 0.79, "rev-vdW-DF2": 0.77, "optB88-vdW": 0.97, "HSE06-D3(BJ)": 0.89, "ωB97M-V": 0.81}, "log10_rate_constant_per_second": {"r²SCAN+rVV10": [8.1, 10.0, 11.2, 12.0], "rev-vdW-DF2": [8.4, 10.2, 11.4, 12.2], "optB88-vdW": [6.0, 8.2, 9.7, 10.8], "HSE06-D3(BJ)": [7.0, 9.0, 10.4, 11.3], "ωB97M-V": [7.9, 9.8, 11.0, 11.9], "spread": [2.4, 2.0, 1.7, 1.4]}}, "log10_chance_that_a_colliding_molecule_reacts_before_it_leaves": {"r²SCAN+rVV10": [-18.5, -15.9, -14.1, -12.7], "rev-vdW-DF2": [-18.2, -15.6, -13.9, -12.6], "optB88-vdW": [-18.0, -15.5, -13.7, -12.4], "HSE06-D3(BJ)": [-20.0, -17.1, -15.1, -13.6], "ωB97M-V": [-19.2, -16.5, -14.5, -13.1], "spread": [2.0, 1.6, 1.4, 1.2]}, "log10_rate_per_site_per_second": {"r²SCAN+rVV10": [-13.8, -11.2, -9.4, -8.1], "rev-vdW-DF2": [-13.5, -10.9, -9.2, -7.9], "optB88-vdW": [-13.2, -10.7, -9.0, -7.8], "HSE06-D3(BJ)": [-15.2, -12.3, -10.4, -8.9], "ωB97M-V": [-14.4, -11.7, -9.9, -8.5], "spread": [2.0, 1.6, 1.4, 1.1]}}]}, "run_times": ["r²SCAN+rVV10 relaxation, with the learned potential PET-MAD choosing the steps, 6 runs (109 to 124 atoms): 46 to 68 s each on 16 vCPUs (AMD EPYC, Intel Xeon).", "r²SCAN+rVV10 single point, with a search for lower electronic states, 9 runs (109 to 124 atoms): 52 to 90 s each on 16 vCPUs (AMD EPYC).", "r²SCAN+rVV10 relaxation of a molecule in the DFT code, with the learned potential PET-MAD choosing the steps, 2 runs (3 to 15 atoms): 14 to 30 s each on 8 vCPUs (AMD EPYC).", "r²SCAN+rVV10 single point of a molecule in the DFT code, with a search for lower electronic states, 2 runs (3 to 15 atoms): 15 to 31 s each on 8 vCPUs (AMD EPYC).", "search for the step's paths with the learned potential PET-MAD and D3(BJ) (124 atoms): 3,006 s on 32 vCPUs (AMD EPYC).", "r²SCAN+rVV10 search for saddles and their ends in the DFT code, with the learned potential PET-MAD choosing the steps (124 atoms): 671 s on 16 vCPUs (AMD EPYC).", "anneals by molecular dynamics, and relaxations with a learned potential, and not DFT (109 atoms): 69 s on one shared H100.", "rev-vdW-DF2 single point of a molecule in the DFT code, with a search for lower electronic states, 2 runs (3 to 15 atoms): 9 to 29 s each on 8 vCPUs (AMD EPYC).", "optB88-vdW single point of a molecule in the DFT code, with a search for lower electronic states, 2 runs (3 to 15 atoms): 16 to 24 s each on 8 vCPUs (AMD EPYC).", "HSE06-D3(BJ) single point of a molecule in the DFT code, with a search for lower electronic states, 2 runs (3 to 15 atoms): 10 to 32 s each on 8 vCPUs (AMD EPYC).", "ωB97M-V single point of a molecule in the DFT code, with a search for lower electronic states, 2 runs (3 to 15 atoms): 44 to 131 s each on 8 vCPUs (AMD EPYC).", "rev-vdW-DF2 single point, with a search for lower electronic states (121 atoms): 57 s on 16 vCPUs (AMD EPYC).", "optB88-vdW single point, with a search for lower electronic states (121 atoms): 47 s on 16 vCPUs (AMD EPYC).", "HSE06-D3(BJ) single point, with a search for lower electronic states (121 atoms): 16 s on one H200.", "ωB97M-V single point, with a search for lower electronic states (121 atoms): 38 s on one H200.", "rev-vdW-DF2 single points on 4 structures in the DFT code, with a search for lower electronic states (124 atoms): 191 s on 16 vCPUs (AMD EPYC).", "optB88-vdW single points on 4 structures in the DFT code, with a search for lower electronic states (124 atoms): 217 s on 16 vCPUs (AMD EPYC).", "HSE06-D3(BJ) single points on 4 structures in the DFT code, with a search for lower electronic states (124 atoms): 47 s on one H200.", "ωB97M-V single points on 4 structures in the DFT code, with a search for lower electronic states (124 atoms): 106 s on one H200.", "r²SCAN+rVV10 force constants by finite differences in the DFT code, 10 runs (109 to 124 atoms): 89 to 1,085 s each on 16 vCPUs (AMD EPYC).", "r²SCAN+rVV10 force constants by finite differences in the DFT code, 2 runs (3 to 15 atoms): 57 to 660 s each on 8 vCPUs (AMD EPYC)."]}